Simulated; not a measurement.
{"molecule": "Zr(O)H2", "what": "How dihydridooxozirconium ionises, takes up an electron and breaks into ions, in the gas", "formula": "H2OZr", "about": "Each species is calculated as one molecule in vacuum, in its lowest form found. Molecules are chosen to fill series, and some have never been made.", "series": ["The ions of M(O)H2, in the gas", "The ions of Zr(O)X2, in the gas", "The ions of Zr(O)Hₙ, in the gas", "Ions by the loss of O from M(O)H2, in the gas", "Ions by the loss of O from Zr(O)X2, in the gas", "Ions by the loss of O from Zr(O)Hₙ, in the gas", "Ions by the loss of H from M(O)H2, in the gas", "Ions by the loss of X from Zr(O)X2, in the gas"], "method": {"program": "PySCF 2.15.1, with density fitting. Our own code converges most of its orbitals, by direct minimisation, moves the atoms, and does some of its sums in a faster order.", "structures": "Relaxed in ωB97X-D3(BJ) and def2-TZVP (def2-SVP on C and H past 12 atoms), with core potentials beyond Kr, and with diffuse s and p functions for an anion. Differences of its forces gave the harmonic vibrations. Hirshfeld's charges and spins rest on spherical, spin-restricted Hartree–Fock atoms in their ground configurations, with fractional fillings.", "search": "A neutral's shapes, conformers and spins were searched with the learned potential OrbMol-v2, and then with DFT. Each ion was relaxed in its likely spins, first in def2-SVP, from the neutral's structure, from forms that the potential proposed and, with up to 8 atoms, from stretched and bent ones. It's the lowest form that any start reached, even if its bonds changed. Other isomers weren't searched for, and may lie lower.", "energies": "Differences of single points on those structures, with all electrons and scalar relativity (X2C), in x2c-TZVPPall with diffuse s, p and d functions (on H, x2c-TZVPall with a diffuse s). Each electronic state is the lowest found in ωB97X-D3(BJ), and the other methods start from it. Open shells are unrestricted, and so is a singlet where that was found to lower it. The main method is ωB97M-V, whose VV10 term is added after convergence, and B2GP-PLYP is a double hybrid. Each species has the spin that is lowest in ωB97M-V, unless all three other functionals put another lower. PBE0, and r²SCAN more so, tend to spread a hole or an extra electron too widely, which makes such ions too stable. An anion counts only if it holds its electron, in ωB97M-V and at its own structure, since the energy of one that doesn't depends on the basis.", "CCSD(T)": "On BHandHLYP's determinant of the same state, in x2c-QZVPPall with diffuse s to f functions (on H, x2c-TZVPPall with diffuse s and p). The empty orbitals are cut to the natural ones with fillings over about 10⁻⁴, and MP2 adds the rest. The valence is correlated, with the outer core of groups 1 to 12 and the filled d shell of groups 13 and 14. It isn't extrapolated to a complete basis.", "shared_terms": "Every method's value includes the same spin–orbit shift, from two-component X2C with Boettger's screening, in a split-valence basis, with 30% exact and 70% non-collinear Slater exchange, whose spin part is scaled where a transition metal's spin would otherwise change. In tests that scaling itself lowered a state by up to 0.14 eV (2% of an ionisation energy), and which states had it isn't recorded. The shift can also miss much of a degenerate level's lowering, which matters most in small radicals of heavy metals. Adiabatic values and thresholds are for 0 K, with the same unscaled zero-point energies. Vertical ones have none. An affinity is positive where the anion lies below the neutral.", "neutrals_whose_search_was_refined_in_PBE0-D3(BJ)_in_dft": ["ZrH2"]}, "checks_against_measurements": ["On 24 measured vertical ionisation energies of transition metals' compounds (d⁰ and d¹⁰ halides and oxides, metallocenes and two carbonyls), ωB97M-V is off by a mean of 0.22 eV (2.3%), which passes the limit of 5% that was set beforehand, as do its trends. It had no case like this one, so this counts as unchecked.", "On 23 measured adiabatic ionisation energies of transition metals' compounds (small oxides, carbonyls, Cp compounds and three monofluorides), ωB97M-V is off by a mean of 0.22 eV (2.9%), which passes the limit of 5% that was set beforehand, as do its trends. It had no case like this one, so this counts as unchecked.", "On 36 measured adiabatic electron affinities of transition metals' compounds (mostly oxides and carbonyls, with only two halides), ωB97M-V is off by a mean of 0.20 eV (9.8%), which passes the limit of 12% that was set beforehand, as do its trends. Its mean signed error is -5.6%, and its largest is 0.82 eV. Its differences between related molecules are 32% off, and 71 of the 72 that are clearly not zero have the right sign. The other methods' mean errors are PBE0-D3(BJ) 9.5% on 36, r²SCAN-D4 10.7% on 36, B2GP-PLYP-D3(BJ) 18.5% on 36, CCSD(T) 4.9% on 30.", "On 14 measured vertical detachment energies (two thirds of them of metal halides' closed-shell anions), ωB97M-V is off by a mean of 0.13 eV (2.7%), but that is too few to judge. It gave no value for 1 more. Its mean signed error is -2.0%, and its largest is 0.22 eV. Its differences between related molecules are 17% off, and 5 of the 5 that are clearly not zero have the right sign. The other methods' mean errors are PBE0-D3(BJ) 11.1% on 14, r²SCAN-D4 15.0% on 14, B2GP-PLYP-D3(BJ) 5.4% on 14, CCSD(T) 1.2% on 14.", "On 16 measured thresholds of dissociative ionisation (of halomethanes, three hydrides and three carbonyls), ωB97M-V is off by a mean of 0.25 eV (2.1%), which passes the limit of 3% that was set beforehand, as do its trends. It had no case like this one, so this counts as unchecked.", "Vertical affinities and the other thresholds have no check of their own."], "check_of_the_search": "120 of these molecules, of up to 25 atoms, were drawn at random and calculated again from other starts, with twice the search. Of 63 main-group ones, 59 kept their ionisation energies and adiabatic affinity within 0.05 eV (about 0.5% of an ionisation energy), and in 1 a value changed by over 0.2 eV or only one search found the ion. Of 57 with a transition metal, 54 kept their ionisation energies and adiabatic affinity within 0.05 eV (about 0.5% of an ionisation energy), and in none a value changed by over 0.2 eV or only one search found the ion.", "check_in_a_second_code": "Psi4 1.11 repeated ωB97M-V's single points for 56 small molecules drawn at random, from its own first guess and with no search for the electronic state. Of 99 adiabatic ionisation energies and affinities, 88 agree within 0.02 eV (about 0.2% of an ionisation energy, or 1% of an affinity), and 9 differ by over 0.1 eV. In 8 of those Psi4's total energies are the higher, as they would be if it stopped in a higher state. The median difference is 0.3 meV. ", "doubts": ["Some of these results are doubtful; see the notes after them."], "ionisation": {"vertical_ionisation_energy": {"eV": {"ωB97M-V": 10.32, "PBE0-D3(BJ)": 10.02, "r²SCAN-D4": 9.86, "B2GP-PLYP-D3(BJ)": 10.05, "CCSD(T)": 10.16}, "agreement": "They agree on its sign, and span 0.46 eV (4% of ωB97M-V's).", "of_which_eV": {"spin–orbit": 0.0}}, "adiabatic_ionisation_energy": {"the_ion_is": "rearranged", "eV": {"ωB97M-V": 7.35, "PBE0-D3(BJ)": 7.33, "r²SCAN-D4": 7.43, "B2GP-PLYP-D3(BJ)": 7.54, "CCSD(T)": 7.56}, "agreement": "They agree on its sign, and span 0.23 eV (3% of ωB97M-V's).", "of_which_eV": {"zero-point": 0.13, "spin–orbit": 0.0}}, "the_ion's_relaxation_from_the_neutral's_structure_in_ωB97M-V_eV": -3.09, "the_orbital_that_is_emptied_in_ωB97M-V": {"percent_on": {"H 1s": 66, "Zr 4d": 21, "O 2p": 9}, "rms_radius_Å": 1.8, "without_that_electron_it_is_a": "doublet"}, "notes": ["Zr(O)H2⁺ has 1 new O–H contact at a bonding distance (0.96 Å).", "A spectrum is unlikely to show the adiabatic value, since that form is so unlike the neutral, and a barrier may lie between them.", "In the search's def2-SVP, the lowest form with the neutral's bonds is a doublet 2.7 eV higher, which may not be a minimum."]}, "attachment": {"vertical_electron_affinity": {"eV": {"ωB97M-V": 1.18, "PBE0-D3(BJ)": 1.28, "r²SCAN-D4": 1.31, "B2GP-PLYP-D3(BJ)": 1.19, "CCSD(T)": 1.25}, "agreement": "They agree on its sign, and span 0.13 eV (11% of ωB97M-V's).", "of_which_eV": {"spin–orbit": 0.0}}, "adiabatic_electron_affinity": {"eV": {"ωB97M-V": 1.31, "PBE0-D3(BJ)": 1.38, "r²SCAN-D4": 1.44, "B2GP-PLYP-D3(BJ)": 1.32, "CCSD(T)": 1.39}, "agreement": "They agree on its sign, and span 0.13 eV (10% of ωB97M-V's).", "of_which_eV": {"zero-point": 0.04, "spin–orbit": 0.0}}, "anion's_vertical_detachment_energy": {"eV": {"ωB97M-V": 1.39, "PBE0-D3(BJ)": 1.47, "r²SCAN-D4": 1.51, "B2GP-PLYP-D3(BJ)": 1.36, "CCSD(T)": 1.42}, "agreement": "They agree on its sign, and span 0.15 eV (11% of ωB97M-V's).", "of_which_eV": {"spin–orbit": 0.0}}, "the_ion's_relaxation_from_the_neutral's_structure_in_ωB97M-V_eV": -0.09, "the_extra_electron's_orbital_in_the_relaxed_anion_in_ωB97M-V": {"percent_on": {"Zr 4d": 52, "Zr 5s": 29, "beyond the free atoms' filled and partly filled shells": 17}, "rms_radius_Å": 1.9, "without_that_electron_it_is_a": "singlet"}}, "breaking": {"a_threshold_is": "The least energy that an electron has to bring, for two parts at rest in their lowest forms. An ion can appear later than that, since no barrier or rate of breaking is calculated, and attachment happens only at the molecule's resonances, which aren't calculated either. A negative threshold means that the step gives out energy. To break a bond into neutrals or an ion pair, an electron usually has to excite the molecule first, which can take several eV more than the energy given. Only the breaks that are listed were calculated, and another, such as one within a ligand or the loss of H2 or HX, may need less.", "breaks": [{"parts": [{"species": "ZrH2", "name": "zirconium dihydride", "spins": {"ZrH2": "triplet", "ZrH2⁺": "doublet", "ZrH2⁻": "doublet"}, "in_ωB97M-V_eV": {"adiabatic ionisation energy": 6.87, "adiabatic electron affinity": 0.7}}, {"species": "O", "name": "oxygen atom", "spins": {"O": "triplet", "O⁺": "quartet", "O⁻": "doublet"}, "in_ωB97M-V_eV": {"adiabatic ionisation energy": 13.79, "adiabatic electron affinity": 1.47}}], "thresholds": [{"bond dissociation energy at 0 K": "Zr(O)H2 → ZrH2 + O", "eV": {"ωB97M-V": 7.85, "PBE0-D3(BJ)": 7.67, "r²SCAN-D4": 7.85, "B2GP-PLYP-D3(BJ)": 8.05, "CCSD(T)": 8.09}, "agreement": "They agree on its sign, and span 0.42 eV (5% of ωB97M-V's).", "of_which_eV": {"zero-point": -0.12, "spin–orbit": -0.01}}, {"dissociative ionisation": "e⁻ + Zr(O)H2 → ZrH2⁺ + O + 2 e⁻", "eV": {"ωB97M-V": 14.72, "PBE0-D3(BJ)": 14.71, "r²SCAN-D4": 15.01, "B2GP-PLYP-D3(BJ)": 15.0, "CCSD(T)": 15.06}, "agreement": "They agree on its sign, and span 0.35 eV (2% of ωB97M-V's).", "of_which_eV": {"zero-point": -0.09, "spin–orbit": -0.01}, "dissociation_energy_of_Zr(O)H2⁺_into_these_in_ωB97M-V_eV": 7.37}, {"dissociative ionisation": "e⁻ + Zr(O)H2 → ZrH2 + O⁺ + 2 e⁻", "eV": {"ωB97M-V": 21.64, "PBE0-D3(BJ)": 21.5, "r²SCAN-D4": 21.54, "B2GP-PLYP-D3(BJ)": 21.69, "CCSD(T)": 21.59}, "agreement": "They agree on its sign, and span 0.19 eV (1% of ωB97M-V's).", "of_which_eV": {"zero-point": -0.12, "spin–orbit": -0.01}, "dissociation_energy_of_Zr(O)H2⁺_into_these_in_ωB97M-V_eV": 14.29}, {"dissociative attachment": "e⁻ + Zr(O)H2 → ZrH2⁻ + O", "eV": {"ωB97M-V": 7.15, "PBE0-D3(BJ)": 7.07, "r²SCAN-D4": 7.22, "B2GP-PLYP-D3(BJ)": 7.47, "CCSD(T)": 7.23}, "agreement": "They agree on its sign, and span 0.40 eV (6% of ωB97M-V's).", "of_which_eV": {"zero-point": -0.16, "spin–orbit": -0.03}, "dissociation_energy_of_Zr(O)H2⁻_into_these_in_ωB97M-V_eV": 8.46}, {"dissociative attachment": "e⁻ + Zr(O)H2 → ZrH2 + O⁻", "eV": {"ωB97M-V": 6.38, "PBE0-D3(BJ)": 6.31, "r²SCAN-D4": 6.36, "B2GP-PLYP-D3(BJ)": 6.67, "CCSD(T)": 6.7}, "agreement": "They agree on its sign, and span 0.39 eV (6% of ωB97M-V's).", "of_which_eV": {"zero-point": -0.12, "spin–orbit": -0.01}, "dissociation_energy_of_Zr(O)H2⁻_into_these_in_ωB97M-V_eV": 7.69}, {"ion pair": "e⁻ + Zr(O)H2 → ZrH2⁺ + O⁻ + e⁻", "eV": {"ωB97M-V": 13.25, "PBE0-D3(BJ)": 13.34, "r²SCAN-D4": 13.52, "B2GP-PLYP-D3(BJ)": 13.63, "CCSD(T)": 13.67}, "agreement": "They agree on its sign, and span 0.42 eV (3% of ωB97M-V's).", "of_which_eV": {"zero-point": -0.09, "spin–orbit": -0.01}}]}, {"parts": [{"species": "Zr(O)H", "name": "hydridooxozirconium", "spins": {"Zr(O)H": "doublet", "Zr(O)H⁺": "singlet", "Zr(O)H⁻": "singlet"}, "in_ωB97M-V_eV": {"adiabatic ionisation energy": 6.93, "adiabatic electron affinity": 1.18}}, {"species": "H", "name": "hydrogen atom", "spins": {"H": "doublet", "H⁺": "singlet", "H⁻": "singlet"}, "in_ωB97M-V_eV": {"adiabatic ionisation energy": 13.45, "adiabatic electron affinity": 0.76}}], "thresholds": [{"bond dissociation energy at 0 K": "Zr(O)H2 → Zr(O)H + H", "eV": {"ωB97M-V": 3.04, "PBE0-D3(BJ)": 2.83, "r²SCAN-D4": 2.85, "B2GP-PLYP-D3(BJ)": 2.88, "CCSD(T)": 2.99}, "agreement": "They agree on its sign, and span 0.21 eV (7% of ωB97M-V's).", "of_which_eV": {"zero-point": -0.16, "spin–orbit": 0.0}}, {"dissociative ionisation": "e⁻ + Zr(O)H2 → Zr(O)H⁺ + H + 2 e⁻", "eV": {"ωB97M-V": 9.97, "PBE0-D3(BJ)": 9.88, "r²SCAN-D4": 9.93, "B2GP-PLYP-D3(BJ)": 9.85, "CCSD(T)": 9.95}, "agreement": "They agree on its sign, and span 0.12 eV (1% of ωB97M-V's).", "of_which_eV": {"zero-point": -0.14, "spin–orbit": 0.0}, "dissociation_energy_of_Zr(O)H2⁺_into_these_in_ωB97M-V_eV": 2.62}, {"dissociative ionisation": "e⁻ + Zr(O)H2 → Zr(O)H + H⁺ + 2 e⁻", "eV": {"ωB97M-V": 16.49, "PBE0-D3(BJ)": 16.47, "r²SCAN-D4": 16.45, "B2GP-PLYP-D3(BJ)": 16.46, "CCSD(T)": 16.59}, "agreement": "They agree on its sign, and span 0.14 eV (1% of ωB97M-V's).", "of_which_eV": {"zero-point": -0.16, "spin–orbit": 0.0}, "dissociation_energy_of_Zr(O)H2⁺_into_these_in_ωB97M-V_eV": 9.14}, {"dissociative attachment": "e⁻ + Zr(O)H2 → Zr(O)H⁻ + H", "eV": {"ωB97M-V": 1.86, "PBE0-D3(BJ)": 1.7, "r²SCAN-D4": 1.7, "B2GP-PLYP-D3(BJ)": 1.73, "CCSD(T)": 1.61}, "agreement": "They agree on its sign, and span 0.25 eV (13% of ωB97M-V's).", "of_which_eV": {"zero-point": -0.18, "spin–orbit": -0.01}, "dissociation_energy_of_Zr(O)H2⁻_into_these_in_ωB97M-V_eV": 3.17}, {"dissociative attachment": "e⁻ + Zr(O)H2 → Zr(O)H + H⁻", "eV": {"ωB97M-V": 2.28, "PBE0-D3(BJ)": 2.25, "r²SCAN-D4": 2.17, "B2GP-PLYP-D3(BJ)": 2.37, "CCSD(T)": 2.27}, "agreement": "They agree on its sign, and span 0.20 eV (9% of ωB97M-V's).", "of_which_eV": {"zero-point": -0.16, "spin–orbit": 0.0}, "dissociation_energy_of_Zr(O)H2⁻_into_these_in_ωB97M-V_eV": 3.59}, {"ion pair": "e⁻ + Zr(O)H2 → Zr(O)H⁺ + H⁻ + e⁻", "eV": {"ωB97M-V": 9.21, "PBE0-D3(BJ)": 9.3, "r²SCAN-D4": 9.25, "B2GP-PLYP-D3(BJ)": 9.34, "CCSD(T)": 9.23}, "agreement": "They agree on its sign, and span 0.13 eV (1% of ωB97M-V's).", "of_which_eV": {"zero-point": -0.14, "spin–orbit": 0.0}}]}], "notes": ["In ωB97M-V the lowest dissociative ionisation here is e⁻ + Zr(O)H2 → Zr(O)H⁺ + H + 2 e⁻, at 9.97 eV. It's the lowest in the other methods too.", "In ωB97M-V the lowest dissociative attachment here is e⁻ + Zr(O)H2 → Zr(O)H⁻ + H, at 1.86 eV. It's the lowest in the other methods too."]}, "structures": [{"species": "Zr(O)H2", "spin": "singlet", "starts_relaxed": {"by the learned potential": 16, "by DFT": 5}, "in_ωB97X-D3(BJ)": {"parts": [{"part": "Zr", "count": 1, "Hirshfeld_charge_e": 0.85}, {"part": "O", "count": 1, "distances_Å": {"Zr–O": 1.72}, "Hirshfeld_charge_e": -0.45}, {"part": "H", "count": 2, "distances_Å": {"Zr–H": 1.882}, "Hirshfeld_charge_e": -0.2}], "angles_degrees": {"H–Zr–H": [115], "H–Zr–O": [108]}, "zero_point_energy_eV": 0.358, "harmonic_wavenumbers_cm⁻¹": "392 502 607 1010 1609 1652", "atoms_Å": "Zr 0.000 0.000 0.000; O 1.274 -0.909 -0.714; H 0.525 1.807 0.050; H -0.396 -0.757 1.678"}}, {"species": "Zr(O)H2⁺", "spin": "doublet", "⟨S²⟩_in_ωB97M-V": 0.75, "starts_relaxed": {"by the learned potential": 20, "by DFT": 9}, "in_ωB97X-D3(BJ)": {"parts": [{"part": "Zr", "count": 1, "Hirshfeld_charge_e": 1.16, "Hirshfeld_spin": 0.99}, {"part": "O", "count": 1, "distances_Å": {"Zr–O": 1.83}, "Hirshfeld_charge_e": -0.3, "Hirshfeld_spin": 0.01}, {"part": "H", "count": 1, "distances_Å": {"Zr–H": 2.792}, "Hirshfeld_charge_e": 0.25, "Hirshfeld_spin": 0.0}, {"part": "H", "count": 1, "distances_Å": {"Zr–H": 1.809}, "Hirshfeld_charge_e": -0.12, "Hirshfeld_spin": 0.0}], "angles_degrees": {"H–Zr–H": [101], "H–Zr–O": [2, 103]}, "zero_point_energy_eV": 0.486, "harmonic_wavenumbers_cm⁻¹": "385 452 487 837 1812 3870", "atoms_Å": "Zr 0.000 0.000 0.000; O 0.651 0.857 -1.481; H 0.930 1.347 -2.262; H -1.622 0.766 0.230"}}, {"species": "Zr(O)H2⁻", "spin": "doublet", "⟨S²⟩_in_ωB97M-V": 0.75, "starts_relaxed": {"by the learned potential": 20, "by DFT": 8}, "in_ωB97X-D3(BJ)": {"parts": [{"part": "Zr", "count": 1, "Hirshfeld_charge_e": 0.09, "Hirshfeld_spin": 0.98}, {"part": "O", "count": 1, "distances_Å": {"Zr–O": 1.762}, "Hirshfeld_charge_e": -0.56, "Hirshfeld_spin": 0.0}, {"part": "H", "count": 2, "distances_Å": {"Zr–H": 1.965}, "Hirshfeld_charge_e": -0.27, "Hirshfeld_spin": 0.01}], "angles_degrees": {"H–Zr–H": [116], "H–Zr–O": [110]}, "zero_point_energy_eV": 0.313, "harmonic_wavenumbers_cm⁻¹": "329 486 540 919 1352 1428", "atoms_Å": "Zr 0.000 0.000 0.000; O 1.495 -0.823 -0.437; H 0.260 1.947 -0.036; H -0.727 -0.753 1.662"}}], "notes_on_the_results": {"doubts": ["ωB97M-V is 0.41 eV from CCSD(T) for e⁻ + Zr(O)H2 → ZrH2⁺ + O⁻ + e⁻, so the main value is unsure.", "CCSD(T) is unsure, since its triples move it by 0.63 eV for e⁻ + Zr(O)H2 → ZrH2 + O⁺ + 2 e⁻ (and over 0.6 eV for 1 more threshold).", "In the reference determinant of B2GP-PLYP-D3(BJ), ZrH2⁻ is a mixture of spins (⟨S²⟩ is 1.32, against 0.75 for a pure doublet), which makes B2GP-PLYP-D3(BJ) less sure.", "In the reference determinant of CCSD(T), Zr(O)H⁻ is a mixture of spins (⟨S²⟩ is 0.48, against 0.00 for a pure singlet), which makes CCSD(T) less sure."]}, "run_times": ["search over shapes, conformers and spins, with the learned potential OrbMol-v2, 2 runs (3 to 4 atoms): 11 to 14 s each on 4 vCPUs (AMD EPYC).", "ωB97X-D3(BJ) relaxations of a neutral species, with its vibrations, and its single points in four functionals and with spin–orbit coupling, and its ions at that structure, its Hartree–Fock orbitals and its dipole in small fields, in PySCF, 5 runs (1 to 4 atoms): 6 to 246 s each on 4 vCPUs (AMD EPYC, Intel Xeon).", "CCSD(T) in a quadruple-zeta basis, in PySCF, 15 runs (1 to 4 atoms): 4 to 172 s each on 4 vCPUs (AMD EPYC, Intel Xeon).", "search over the ions' shapes, conformers and spins, with the learned potential OrbMol-v2, 3 runs (3 to 4 atoms): 15 to 19 s each on 4 vCPUs (AMD EPYC, Intel Xeon).", "ωB97X-D3(BJ) relaxations of a cation, with its vibrations, and its single points in four functionals and with spin–orbit coupling, in PySCF, 5 runs (1 to 4 atoms): 4 to 187 s each on 4 vCPUs (AMD EPYC, Intel Xeon).", "ωB97X-D3(BJ) relaxations of an anion, with its vibrations, and its single points in four functionals and with spin–orbit coupling, in PySCF, 5 runs (1 to 4 atoms): 4 to 267 s each on 4 vCPUs (AMD EPYC, Intel Xeon)."]}